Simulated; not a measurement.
{"formula": "Bi14WO24", "space_group": "P1", "property": "dielectric response", "method": {"name": "r²SCAN perturbation theory, at 0 K", "program": "dft", "known_error": "In our tests of r²SCAN on salts of Pb or Bi, without spin–orbit coupling, the static permittivity was typically 17% from the measured one and up to 68% (12 crystals), and no electronic permittivity under 10 was compared with a measurement."}, "notes": ["r²SCAN can greatly overstate the polar distortion of a salt of Pb or Bi, and the frequencies and the static permittivity may then be well off.", "The indices and the reflectance, at normal incidence, hold well below the gap and above the vibrations, and the polarisability is by Clausius and Mossotti's relation. A single permittivity is a mean over directions, and the single index and the reflectance follow from the mean electronic permittivity. The principal indices are listed lowest first, and the birefringence is their spread.", "Tensors have x along a and y in the plane of a and b, and a Born tensor is that of the atom at its site's listed position, with a row for each direction of the field. An element's sites are numbered in the structure's order.", "The listed frequencies are harmonic, at Γ and transverse, with each degenerate set given once. Stability away from Γ wasn't calculated.", "The static permittivity is for a cell that keeps its shape, so it leaves out any part from a piezoelectric strain.", "The remaining notes are on the crystal's structure and ground state.", "With spin–orbit coupling a gap in r²SCAN is usually too narrow, so it needn't be nearer the real one than the gap without."], "caution": "Some of these results are doubtful; see the notes after them.", "values": {"static_permittivity": 25.3, "electronic_permittivity": 5.13, "ionic_permittivity": 20.2, "refractive_index": 2.26, "principal_refractive_indices": [2.256, 2.259, 2.278], "birefringence": 0.022, "reflectance_below_the_gap": 0.15, "electronic_polarisability_Å3_per_formula_unit": 92.2, "static_permittivity_tensor": [[23.6, 1.0, -1.0], [1.0, 26.3, -1.7], [-1.0, -1.7, 26.0]], "electronic_permittivity_tensor": [[5.1, 0, -0.01], [0, 5.1, -0.02], [-0.01, -0.02, 5.18]], "born_charges_e": [{"site": "Bi1", "mean": 3.78, "tensor": [[3.11, 0.26, -0.05], [0.53, 3.73, 0.01], [0.01, -0.07, 4.51]]}, {"site": "Bi2", "mean": 4.11, "tensor": [[3.44, 0.19, -0.82], [0.14, 4.52, -0.15], [-1.06, -0.63, 4.37]]}, {"site": "Bi3", "mean": 3.87, "tensor": [[3.62, 0.26, -1.11], [0.24, 4.31, -0.29], [-1.0, -0.59, 3.68]]}, {"site": "Bi4", "mean": 4.18, "tensor": [[3.82, 0.15, 0.06], [0.14, 4.1, -0.22], [-0.06, -0.03, 4.63]]}, {"site": "Bi5", "mean": 4.41, "tensor": [[4.4, -0.32, -0.19], [0.28, 4.37, -0.12], [-0.1, -0.11, 4.46]]}, {"site": "Bi6", "mean": 3.9, "tensor": [[4.44, -0.24, -0.32], [-0.3, 3.69, 1.02], [-0.65, 0.91, 3.57]]}, {"site": "Bi7", "mean": 4.2, "tensor": [[4.29, -0.06, 0.19], [0.35, 3.71, 0.06], [0.1, -0.04, 4.59]]}, {"site": "Bi8", "mean": 3.88, "tensor": [[3.25, 0.12, 1.15], [0.04, 4.57, 0.38], [1.17, 0.61, 3.81]]}, {"site": "Bi9", "mean": 3.99, "tensor": [[4.37, -0.22, 0.24], [-0.32, 3.73, -1.09], [0.53, -0.95, 3.87]]}, {"site": "Bi10", "mean": 3.98, "tensor": [[4.49, 0.08, 0.38], [0.11, 3.53, -1.12], [0.79, -1.13, 3.9]]}, {"site": "Bi11", "mean": 4.02, "tensor": [[3.86, 0.33, 0.99], [0.2, 4.48, 0.22], [0.85, 0.52, 3.74]]}, {"site": "Bi12", "mean": 3.76, "tensor": [[3.58, -0.63, 0], [-0.64, 3.13, -0.04], [0.11, 0.03, 4.58]]}, {"site": "Bi13", "mean": 3.92, "tensor": [[4.49, -0.2, -0.22], [-0.31, 3.16, 0.94], [-0.52, 1.15, 4.1]]}, {"site": "Bi14", "mean": 4.24, "tensor": [[4.24, -0.28, -0.16], [0.3, 4.24, 0.05], [-0.15, 0.08, 4.23]]}, {"site": "W", "mean": 4.28, "tensor": [[4.26, 0.19, -0.12], [-0.31, 4.18, -0.05], [-0.02, -0.07, 4.39]]}, {"site": "O1", "mean": -2.69, "tensor": [[-2.3, 0.27, -0.25], [0.04, -2.68, 0.17], [-0.21, 0.24, -3.09]]}, {"site": "O2", "mean": -2.62, "tensor": [[-2.39, 0.17, -0.15], [0.1, -2.75, 0.82], [0.02, 1.0, -2.73]]}, {"site": "O3", "mean": -2.6, "tensor": [[-2.35, 0.18, -0.16], [0.06, -2.67, 0.84], [0.1, 1.01, -2.77]]}, {"site": "O4", "mean": -2.57, "tensor": [[-2.25, 0.45, -0.26], [-0.05, -2.52, 0.06], [-0.19, 0.21, -2.95]]}, {"site": "O5", "mean": -2.64, "tensor": [[-2.59, -0.03, 0.05], [-0.4, -2.34, 0.3], [0.25, 0.24, -2.99]]}, {"site": "O6", "mean": -2.65, "tensor": [[-3.08, 1.01, 0.06], [1.36, -2.59, -0.01], [-0.01, 0.06, -2.29]]}, {"site": "O7", "mean": -2.68, "tensor": [[-2.84, -0.05, -0.83], [-0.1, -2.43, -0.1], [-0.97, 0.09, -2.76]]}, {"site": "O8", "mean": -2.6, "tensor": [[-2.3, 0.42, 0.22], [-0.06, -2.56, -0.2], [0.07, -0.28, -2.94]]}, {"site": "O9", "mean": -2.71, "tensor": [[-2.74, 0.04, 0], [-0.42, -2.37, -0.2], [-0.21, -0.23, -3.04]]}, {"site": "O10", "mean": -2.55, "tensor": [[-2.76, 0.03, 0.75], [0.01, -2.26, 0.25], [1.0, 0.11, -2.64]]}, {"site": "O11", "mean": -2.06, "tensor": [[-2.71, 1.23, 0.62], [1.58, -1.98, -0.63], [0.67, -0.54, -1.48]]}, {"site": "O12", "mean": -2.57, "tensor": [[-2.46, -1.34, -0.03], [-1.06, -3.05, 0], [-0.03, -0.01, -2.21]]}, {"site": "O13", "mean": -2.13, "tensor": [[-1.47, -0.11, 0.21], [0.07, -1.47, 0.13], [0.01, 0.1, -3.45]]}, {"site": "O14", "mean": -2.57, "tensor": [[-2.29, -0.05, 0.23], [-0.1, -2.82, -0.75], [0.02, -0.95, -2.6]]}, {"site": "O15", "mean": -2.61, "tensor": [[-2.23, -0.12, 0.34], [-0.1, -2.96, -0.78], [0.16, -0.96, -2.64]]}, {"site": "O16", "mean": -2.11, "tensor": [[-1.26, -0.9, 0.04], [-0.67, -3.61, 0.78], [0.05, 0.76, -1.46]]}, {"site": "O17", "mean": -2.65, "tensor": [[-2.57, -1.35, -0.13], [-0.99, -3.08, 0.1], [-0.16, 0.03, -2.3]]}, {"site": "O18", "mean": -1.97, "tensor": [[-3.05, -0.79, -1.07], [-0.52, -1.23, -0.32], [-0.88, -0.3, -1.62]]}, {"site": "O19", "mean": -2.61, "tensor": [[-2.78, -0.03, 0.81], [-0.04, -2.28, 0.19], [1.0, 0.02, -2.78]]}, {"site": "O20", "mean": -2.56, "tensor": [[-2.56, -0.02, -0.17], [-0.31, -2.23, -0.23], [-0.21, -0.15, -2.89]]}, {"site": "O21", "mean": -2.62, "tensor": [[-2.34, 0.3, 0.3], [0.11, -2.62, -0.1], [0.23, -0.23, -2.9]]}, {"site": "O22", "mean": -2.57, "tensor": [[-2.8, 0.03, -0.83], [-0.03, -2.27, -0.29], [-0.97, -0.06, -2.65]]}, {"site": "O23", "mean": -2.58, "tensor": [[-3.05, 1.06, 0.01], [1.33, -2.47, 0.05], [0.05, 0.02, -2.22]]}, {"site": "O24", "mean": -2.59, "tensor": [[-2.51, -0.02, 0.23], [-0.28, -2.24, 0.31], [0.2, 0.12, -3.02]]}], "infrared_active_frequencies_cm-1": [24, 29, 31, 39, 43, 45, 51, 54, 56, 58, 61, 63, 64, 64, 67, 67, 70, 70, 71, 74, 74, 76, 90, 91, 92, 95, 96, 98, 100, 101, 105, 107, 114, 115, 116, 119, 124, 125, 127, 130, 132, 134, 136, 137, 143, 152, 159, 160, 166, 170, 188, 193, 200, 202, 205, 210, 213, 214, 234, 238, 244, 250, 261, 270, 273, 276, 279, 280, 282, 286, 289, 292, 295, 296, 303, 308, 311, 317, 321, 328, 330, 336, 340, 351, 378, 378, 414, 420, 430, 431, 435, 445, 451, 470, 472, 475, 489, 490, 499, 505, 509, 514, 530, 548, 600, 605, 612, 615, 615, 627, 811, 818, 826, 935], "permittivity_that_each_adds": [0.64, 0.38, 0.67, 0.57, 0.07, 0.42, 1.23, 0.52, 0.11, 0.41, 0.15, 0.15, 0.08, 0.48, 0.09, 0.34, 0.14, 0.02, 0.04, 0.08, 0.08, 0.25, 0.02, 0.08, 0.03, 0.06, 0.07, 0.11, 0.04, 0.12, 0.08, 0.0, 0.3, 0.3, 0.28, 0.16, 0.11, 0.17, 0.02, 0.03, 0.05, 0.29, 0.3, 0.24, 0.03, 0.07, 0.37, 0.42, 0.03, 0.03, 1.02, 1.16, 1.38, 1.46, 0.24, 0.01, 0.01, 0.02, 0.05, 0.74, 0.03, 0.43, 0.0, 0.07, 0.16, 0.06, 0.32, 0.17, 0.14, 0.22, 0.12, 0.02, 0.12, 0.01, 0.01, 0.01, 0.0, 0.01, 0.01, 0.07, 0.07, 0.07, 0.12, 0.01, 0.01, 0.02, 0.02, 0.0, 0.01, 0.0, 0.01, 0.01, 0.0, 0.16, 0.15, 0.08, 0.03, 0.03, 0.0, 0.0, 0.0, 0.0, 0.0, 0.0, 0.1, 0.15, 0.05, 0.01, 0.03, 0.12, 0.04, 0.03, 0.03, 0.0], "other_optical_frequencies_cm-1": [], "highest_polar_longitudinal_frequency_cm-1": 935}, "structure": {"cell": {"a": 8.773, "b": 8.8, "c": 10.597, "alpha": 114.23, "beta": 114.21, "gamma": 89.84}, "sites": [["Bi", "1a", 0, 0, 0], ["Bi", "1a", 0.0245, 0.4951, 0.3381], ["Bi", "1a", 0.0817, 0.9403, 0.6553], ["Bi", "1a", 0.1195, 0.4359, 0.0056], ["Bi", "1a", 0.2098, 0.872, 0.3162], ["Bi", "1a", 0.2791, 0.3493, 0.6588], ["Bi", "1a", 0.3452, 0.7786, 0.0061], ["Bi", "1a", 0.4249, 0.2823, 0.3375], ["Bi", "1a", 0.4896, 0.7442, 0.6555], ["Bi", "1a", 0.6183, 0.6896, 0.3416], ["Bi", "1a", 0.6874, 0.1558, 0.6603], ["Bi", "1a", 0.7745, 0.6607, -0.0007], ["Bi", "1a", 0.8266, 0.0866, 0.3356], ["Bi", "1a", 0.9086, 0.5609, 0.6925], ["W", "1a", 0.54, 0.1918, 0.9698], ["O", "1a", 0.0141, 0.6211, 0.1609], ["O", "1a", 0.0412, 0.033, 0.4832], ["O", "1a", 0.0638, 0.403, 0.5131], ["O", "1a", 0.1016, 0.8205, 0.8466], ["O", "1a", 0.1576, 0.518, 0.846], ["O", "1a", 0.1776, 0.3402, 0.244], ["O", "1a", 0.2252, 0.7109, 0.4849], ["O", "1a", 0.2555, 0.9786, 0.1557], ["O", "1a", 0.3127, 0.6776, 0.1627], ["O", "1a", 0.3793, 0.222, 0.4908], ["O", "1a", 0.4244, 0.3452, 0.0391], ["O", "1a", 0.4349, 0.5921, 0.7539], ["O", "1a", 0.4428, 0.0998, 0.7641], ["O", "1a", 0.5566, 0.8886, 0.494], ["O", "1a", 0.5527, 0.5485, 0.5], ["O", "1a", 0.5371, 0.0273, 0.0267], ["O", "1a", 0.6703, 0.8464, 0.245], ["O", "1a", 0.7538, 0.2874, 0.0369], ["O", "1a", 0.7362, 0.2216, 0.5088], ["O", "1a", 0.7988, 0.7623, 0.8463], ["O", "1a", 0.8593, 0.4635, 0.8468], ["O", "1a", 0.8854, 0.7263, 0.5078], ["O", "1a", 0.9345, 0.0957, 0.7559], ["O", "1a", 0.9517, 0.9145, 0.154]], "relaxed_in": "r²SCAN", "starting_structure": "a calculated one from the Materials Project"}, "ground_state": {"method": "r²SCAN", "program": "dft", "energy_above_hull_meV_per_atom": 5, "magnetic_order": "none"}, "notes_on_the_results": {"notes": ["Of the 20.2 that the ions add to the mean permittivity, 1.46 comes from the vibration at 202 cm⁻¹ (kinetic energy 72% O and 28% Bi). The lowest vibration that adds 0.1 or more is at 24 cm⁻¹ (64% O and 29% Bi), and adds 0.64. The polar vibrations' mean frequency, weighted by what each adds and taken over inverse squares, is 67 cm⁻¹.", "The lowest optical vibration's kinetic energy is 64% O and 29% Bi, and the highest one's 100% O.", "The lowest vibration at Γ, at 24 cm⁻¹, is too near zero to tell whether the crystal would distort.", "The remaining notes are on the crystal's structure and ground state.", "The crystal's relaxation moved far from the starting structure.", "Learned potentials relaxed some other structures of this formula and put them higher, and DFT didn't calculate them, so one may still be lower.", "The ground state's band edges weren't searched for again with spin–orbit coupling, so its gap with that may be too wide.", "Without spin–orbit coupling, a wide gap in r²SCAN of an oxide of Bi is typically within about 10% of the measured edge of absorption."]}, "run_times": {"this_property": ["r²SCAN DFPT Γ-point phonons, permittivity and Born charges with their ground state (39 atoms, 3×3×3 k-mesh, further k-points of its own for the field's response): 19 s on one H100 GPU."]}}